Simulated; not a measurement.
{"film": "amorphous InGaZnO₄", "defect": "an oxygen vacancy", "method": "Plane-wave PAW DFT in VASP 6.6.1, with the potentials In_d, Ga_d_GW, Zn, O and H, at 450 eV, in a periodic amorphous cell of about 72 metal atoms, made self-consistent at the one k-point (¼, ¼, ¼). Each run begins with a rough one in PBEsol, which in a charged cell gives a BRMIX warning, as it starts from neutral atoms. Every run is a single point at a structure that r²SCAN relaxed in our DFT code, in a cell that a learned potential had quenched. A defect's structure is a minimum from a search about one site. It needn't be the lowest there, nor its charge the stable one. The cell has one defect for about 100 O, and a uniform background cancels any charge. Its O are matched to the perfect film's by the least movement, which also names any vacant site, and a distance from the defect is from the nearest of that site and its H. r²SCAN and LAK are meta-GGAs, and HSE06 is a screened hybrid. A quadrupole coupling, as NMR sees it, is C_Q = eQV_zz/h, where V_zz is the largest principal value in size of the electric field gradient at the nucleus, with the atoms at rest and no spin. η is that tensor's asymmetry, from 0 to 1, and near 1 the sign of C_Q means little. Q is 2.85783 for ²H, −25.58 for ¹⁷O, 772 for ¹¹⁵In, 107 for ⁷¹Ga and 122 for ⁶⁷Zn, in mb (Pyykkö, Mol. Phys. 116, 1328, 2018), the last good to 8%. The cores are frozen, so their polarisation is left out. The atoms described are any H, any hydroxyl's O, the nearest metal to any H on metal and, where electrons are trapped, the nearby metal or pair of metals whose spheres gain most s electrons in r²SCAN. Beside an H, those must also match the metals that hold the electrons in our DFT code. If that leaves no O or no metal, the most changed one is added, which is that within 4 Å whose 1s level the defect moves most, up or down. In, Ga and Zn count as bonded to O within 2.65, 2.35 and 2.5 Å, and to H within 2.45, 2.2 and 2.25, and H to O within 1.3.", "film's_making": "The film is modelled by 8 cubic, periodic and stoichiometric cells of 168 atoms, with no surface and no hydrogen of their own. A learned potential cooled each from a melt, at 10 K/ps from 1,900 to 700 K, at no pressure. r²SCAN relaxed the cells to zero pressure, though a cube keeps a shear stress of about 1 GPa, and aged them: it put a vacancy (neutral, and +2) or a proton at each O, or a hydride beside each metal atom, relaxed, undid that and relaxed again, and kept any form that was over 0.04 eV lower with no O–O or metal–metal bond. A wider search can still find lower ones. A sputtered or ALD film isn't made so, and its structure may differ.", "known_errors": "Against PySCF's r²SCAN with all electrons in 11 small molecules, the gradients at In, Ga and Zn were on average 10 to 12% too small with the usual potentials, and 2 to 4% with semicore ones, which free the next s and p shells. With either they were about 4% too small at O, and 3% too large at H. In four cells of amorphous InGaZnO₄, semicore potentials raised In's by 10%, Ga's by 9% and Zn's by 4%. No value here is corrected for that. In five defects' cells with the usual potentials, a cutoff of 600 eV or four k-points moved an element's in r²SCAN by under 1% on average. No larger cell was tried, and no second code has repeated a film.", "lab_check": "Against seven measured couplings of Zn, Ga and O in crystalline oxides and hydroxides, r²SCAN's median miss was 20%, which misses our bar of 15%, LAK's 20% and HSE06's 18%. r²SCAN's were 20 to 26% too small at three Ga, 43% at the one Zn, and up to 17% too large at three O. With semicore potentials, which we tried afterwards, its median miss was 18%. We found none at In or H, or in a film.", "series": "Quadrupole couplings: oxygen vacancies in amorphous InGaZnO₄", "cell": {"name": "cell 6, site 131", "atoms_with_no_defect": "In24 Ga24 Zn24 O96", "side_Å": 12.75, "film's_density_g/cm³": 5.84}, "charge": "0", "metals_about_the_vacant_site_in_the_perfect_film": "InGaZn2", "atoms_within_4_Å_of_the_defect_or_described_below,_by_their_numbers_in_this_cell,_xyz_in_Å": "the vacant site: 0.00 0.00 0.00; Zn 66: 0.34 0.61 1.34; Ga 47: 0.34 1.80 -0.72; Zn 59: -1.99 -1.15 0.36; O 120: -1.56 0.03 1.86; O 138: 1.34 -1.15 1.87; O 123: 1.53 -1.47 -1.77; In 5: 2.57 -1.42 0.00; O 74: -2.42 -0.87 -1.44; O 122: 1.81 1.73 -1.91; O 142: -1.42 2.37 -1.52; O 87: -0.26 0.42 -3.16; O 85: 3.20 0.54 0.16; Ga 25: -1.21 -1.08 -2.90; Zn 52: -2.89 1.06 -1.48; O 159: 1.58 1.40 2.74; O 100: 0.41 3.66 -0.37; In 17: 1.83 -0.04 -3.31; Zn 60: -3.25 1.04 1.74; O 99: 1.56 -3.53 0.13; Zn 65: -1.74 -1.44 3.17", "nuclei": [{"nucleus": "¹⁷O of atom 138", "is": "the most changed O within 4 Å", "neighbours_(and_how_many_O_each_metal_has)": "Zn at 2.09 Å (3 O), In at 2.10 Å (6 O), In at 2.25 Å (5 O), In at 2.33 Å (6 O)", "from_the_defect_Å": 2.57, "in_the_perfect_film": "In at 2.05 Å (6 O), In at 2.12 Å (5 O), In at 2.13 Å (6 O)", "moved_from_there_Å": 0.25, "in_the_perfect_film_in_r²SCAN": {"C_Q_MHz": 4.42, "η": 0.4}, "C_Q_MHz": {"r²SCAN": 2.18, "LAK": 1.91, "HSE06": 2.45}, "η": {"r²SCAN": 0.21, "LAK": 0.17, "HSE06": 0.16}}, {"nucleus": "⁷¹Ga of atom 47", "is": "a metal with a share of the trapped electrons", "neighbours": "O at 1.89, 1.89 and 2.02 Å; nearest metal Zn at 2.38 Å", "from_the_defect_Å": 1.96, "in_the_perfect_film": "O at 1.85, 1.86, 1.92, 1.98 and 2.02 Å; nearest metal Zn at 2.93 Å", "moved_from_there_Å": 0.69, "s_electrons_gained_in_r²SCAN": 0.16, "in_the_perfect_film_in_r²SCAN": {"C_Q_MHz": -8.2, "η": 0.46}, "C_Q_MHz": {"r²SCAN": -27.4, "LAK": -28.9, "HSE06": -28.9}, "η": {"r²SCAN": 0.98, "LAK": 0.94, "HSE06": 0.95}}, {"nucleus": "⁶⁷Zn of atom 66", "is": "a metal with a share of the trapped electrons", "neighbours": "O at 2.02, 2.05 and 2.09 Å; nearest metal Ga at 2.38 Å", "from_the_defect_Å": 1.51, "in_the_perfect_film": "O at 1.96, 1.97, 2.09, 2.14 and 2.38 Å; nearest metal Zn at 2.88 Å", "moved_from_there_Å": 0.86, "s_electrons_gained_in_r²SCAN": 0.11, "in_the_perfect_film_in_r²SCAN": {"C_Q_MHz": -18.5, "η": 0.87}, "C_Q_MHz": {"r²SCAN": 19.8, "LAK": 20.5, "HSE06": 20.8}, "η": {"r²SCAN": 0.84, "LAK": 0.88, "HSE06": 0.91}}], "other_atoms_within_4_Å": {"columns": "the atom (and its neighbours), its distance from the defect in Å, C_Q in MHz in the perfect film in r²SCAN, the same here in r²SCAN, LAK and HSE06, and η here in r²SCAN", "rows": ["Zn 59 (3 O, was 4 O) 2.32 39.7 49.9 50.7 50.7 0.36", "O 120 (Zn4) 2.43 2.79 -1.61 -1.57 -1.66 0.66", "O 123 (In2Zn) 2.76 5.43 4.00 -3.67 4.30 0.97", "In 5 (5 O) 2.93 294 231 228 246 0.53", "O 74 (GaZn3) 2.95 1.91 2.49 2.46 2.53 0.46", "O 122 (In2Ga2) 3.15 3.35 -2.11 -2.01 -2.11 0.65", "O 142 (InGa2Zn) 3.15 1.11 1.24 1.16 1.27 0.74", "O 87 (In2Ga, was InGa2) 3.20 4.33 5.34 4.99 5.56 0.36", "O 85 (InGaZn) 3.25 4.94 5.02 4.76 5.23 0.57", "Ga 25 (4 O) 3.32 -18.4 -24.2 -24.3 -25.2 0.58", "Zn 52 (4 O) 3.42 -20.4 17.3 17.5 17.6 0.94", "O 159 (InGaZn2) 3.45 1.46 -1.27 -1.19 -1.42 0.61", "O 100 (Ga2Zn, was Ga2Zn2) 3.70 4.00 2.48 2.32 2.54 0.80", "In 17 (6 O) 3.78 175 155 152 162 0.70", "Zn 60 (4 O) 3.83 20.4 20.0 20.6 20.5 0.24", "O 99 (In3GaZn) 3.86 1.03 1.78 1.67 1.86 0.10", "Zn 65 (5 O) 3.89 13.1 13.4 13.8 13.8 0.74"]}, "run_times": ["r²SCAN ground state, with core levels and field gradients, in VASP, 2 runs (167 to 168 atoms): 497 to 904 s each on 16 vCPUs (AMD EPYC, Intel Xeon).", "LAK ground state, with core levels and field gradients, in VASP (167 atoms): 637 s on 16 vCPUs (Intel Xeon).", "HSE06 ground state, with core levels and field gradients, in VASP (167 atoms): 4,625 s on 16 vCPUs (AMD EPYC)."]}